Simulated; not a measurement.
{"formula": "Ni3SnSe2S2", "space_group": "C2", "property": "magnetic moments under pressure", "method": {"name": "r²SCAN, from cells of slightly less and more volume with the shape and atoms relaxed, at 0 K", "program": "dft", "known_error": "In our tests of r²SCAN on three strongly magnetic metals, the net moment's fall with pressure was within 12% of the measured one in two of them, but three times too small in YFe₂, and in 29 crystals whose d ln m/d ln V was 1 or more, another meta-GGA found no magnetic order in half, and typically differed by a factor of two in the rest."}, "notes": ["The values leave out spin–orbit coupling.", "The remaining notes are on the crystal's structure and ground state.", "Without a U, r²SCAN can turn an insulating sulfide or selenide with moments into a metal, as r²SCAN did GaV₄S₈ in our tests, though most such metals had no gap in HSE06 either.", "r²SCAN can give a metal moments that are too large, or that the real one lacks, and can choose the wrong order."], "caution": "The crystal's structure or ground state is in some doubt; see the notes after the results.", "values": {"log_moment_slope_with_log_volume": 2.01, "hydrostatic_bulk_modulus_GPa": 58.2}, "structure": {"cell": {"a": 12.119, "b": 5.326, "c": 5.614, "beta": 119.75}, "sites": [["Ni", "2a", 0, 0, 0], ["Ni", "4c", 0.2335, 0.4208, 0.2124], ["Sn", "2b", 0, 0.4384, 0.5], ["Se", "4c", 0.1361, 0.7161, 0.3598], ["S", "4c", 0.1357, 0.1453, 0.881]], "relaxed_in": "r²SCAN", "starting_structure": "a calculated one from the Open Quantum Materials Database"}, "ground_state": {"method": "r²SCAN", "program": "dft", "energy_above_hull_meV_per_atom": 109, "magnetic_order": "antiferromagnetic"}, "notes_on_the_results": {"notes": ["With 2% less and more volume (steps of 0.02 in ln V), and the shape and atoms relaxed, in the same magnetic order, the pressure changes by +1.19 and −1.14 GPa, which is a bulk modulus of 58.2 GPa. Each 1% of volume changes a by 0.45%, b by 0.34% and c by 0.16%, and the angles too.", "The integral of the spin density's size, which is 0.42 μB per atom, changes by −4.23% when squeezed and by +3.82% when stretched, so d ln m/d ln V is 2.01.", "The remaining notes are on the crystal's structure and ground state.", "In its magnetic order, a distortion strains the crystal by up to 0.6% and shifts atoms by up to 0.01 Å, which is averaged out in the structure that is given."]}, "run_times": {"this_property": ["r²SCAN relaxation in a fixed cell, 11 runs (16 atoms, 320 k-points, spin-polarised): from 2.9 min (3 steps) to 4.5 min (4 steps) on 16 vCPUs (AMD EPYC), summing to 40 min."]}}